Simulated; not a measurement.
{"formula": "Ba5(BO3)3(CN)", "space_group": "C222_1", "property": "band gap", "method": {"name": "HSE06, without phonons or spin–orbit coupling, but for the values that name the coupling", "program": "dft"}, "notes": ["Coordinates of k are in the reciprocal axes of the conventional cell."], "values": {"band_gap_eV": 5.07, "gap_type": "direct", "valence_top_at": "zone-boundary point k = (0, 1, 0)", "conduction_bottom_at": "zone-boundary point k = (0, 1, 0)", "least_direct_gap_eV": 5.07, "band_gap_with_spin_orbit_eV": 5.06}, "structure": {"cell": {"a": 10.475, "b": 14.746, "c": 8.013}, "sites": [["Ba", "4a", 0.2412, 0, 0], ["Ba", "4b", 0, 0.3609, 0.25], ["Ba", "4b", 0, 0.6449, 0.25], ["Ba", "8c", 0.1361, 0.1282, 0.434], ["B", "4a", 0.6268, 0, 0], ["B", "8c", 0.1948, 0.2102, 0.0306], ["C", "4b", 0, 0.8835, 0.25], ["O", "4a", 0.494, 0, 0], ["O", "8c", 0.1209, 0.1484, 0.117], ["O", "8c", 0.1448, 0.2941, 0.9912], ["O", "8c", 0.1799, 0.3119, 0.488], ["O", "8c", 0.1909, 0.4984, 0.1511], ["N", "4b", 0, 0.9629, 0.25]], "relaxed_in": "r²SCAN", "starting_structure": "a calculated one from the Materials Project"}, "ground_state": {"method": "r²SCAN", "program": "dft", "energy_above_hull_meV_per_atom": 20, "band_gap_eV": 3.85, "magnetic_order": "none"}, "notes_on_the_results": {"notes": ["The conduction bands are as low at a point near k = (0.05, 1, 0.2), to within 0.01 eV.", "The gap with spin–orbit coupling is HSE06's, less the 0.01 eV that the coupling takes from the gap in r²SCAN on this structure."], "on_the_method": {"known_error": "In our tests on crystals other than halides to which it gave 4 to 6 eV, HSE06 missed 14 measured band gaps by 0.4 eV on average, nearly always too narrow, and 28 edges of absorption by as much, either way."}}, "run_times": {"this_property": ["HSE06 single point with band energies (38 atoms, 8 k-points, bands at 1 k-point): 46 s on 16 vCPUs (AMD EPYC).", "r²SCAN+SOC single point with band energies (38 atoms, 3×3×3 k-mesh, with a search for the band edges over many further k-points): 4.9 min on 16 vCPUs (AMD EPYC).", "Together these used 91 vCPU-minutes.", "Of these, the runs added for a study of the band edges with spin–orbit coupling (methods run: r²SCAN+SOC) used 79 vCPU-minutes.", "A calculation may also rest on runs that weren't added for it."]}}